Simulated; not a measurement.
{"formula": "FeBO3", "space_group": "R-3c", "property": "Raman spectrum", "method": {"name": "harmonic modes at Γ, from force constants by displacements in r²SCAN+U, and Raman tensors by perturbation theory in PBEsol, with Placzek's formula for a powder's areas at 532 nm and 300 K, off resonance", "program": "The DFT code, with our own scripts for the modes, their symmetries and their areas", "known_error": "In our tests on 11 magnets with a gap, ten of them with a U, half of 62 measured Raman lines were met within 1.2%, and nine in ten within 3.8%."}, "notes": ["Strongest means of largest area. Widths aren't calculated, and a narrow line may stand taller.", "At third order the DFT code takes a magnet only in a GGA without a U, whose gap is usually far too narrow, and the response may then be several times too large. So the lines' areas, the permittivity and any longitudinal frequency are unsettled, and nothing that rests on them counts as a value.", "Only a few kinds of bond are examined in naming a mode's motion, so it may also stretch others.", "Scattering by magnons is left out.", "The remaining notes are on the crystal's structure and ground state.", "In our tests on oxides, the gap in r²SCAN with a U missed measured ones by 0.5 eV on average, and was about as often too wide as too narrow.", "r²SCAN+U can choose the wrong magnetic order, or give one to a crystal that really has none."], "caution": "Some of these results are doubtful; see the notes after them.", "values": {"lines_allowed_by_symmetry": 5, "strongest_line_cm-1": null, "strongest_line_percent_of_area": null, "strongest_line_efficiency_1e-9_per_cm_per_sr": null, "total_efficiency_1e-9_per_cm_per_sr": null, "lines": [{"frequency_cm-1": 270, "symmetry": "Eg", "area_percent_of_strongest": null, "kinetic_energy_and_motion": "O 86%; shifts BO₃ groups"}, {"frequency_cm-1": 387, "symmetry": "Eg", "area_percent_of_strongest": null, "kinetic_energy_and_motion": "O 98%; turns BO₃ groups"}, {"frequency_cm-1": 635, "symmetry": "Eg", "area_percent_of_strongest": null, "kinetic_energy_and_motion": "O 92%; bends BO₃ groups"}, {"frequency_cm-1": 929, "symmetry": "A1g", "area_percent_of_strongest": null, "kinetic_energy_and_motion": "O 100%; stretches B–O symmetrically"}, {"frequency_cm-1": 1227, "symmetry": "Eg", "area_percent_of_strongest": null, "kinetic_energy_and_motion": "B 76%, O 24%; stretches B–O antisymmetrically"}], "optical_modes_by_where_symmetry_allows_them": {"Raman": "A1g + 4Eg", "infrared": "3A2u + 5Eu", "neither Raman nor infrared": "2A1u + 3A2g"}, "mean_electronic_permittivity_in_PBEsol": null}, "structure": {"cell": {"a": 4.633, "c": 14.535}, "sites": [["Fe", "6b", 0, 0, 0], ["B", "6a", 0, 0, 0.25], ["O", "18e", 0.2972, 0, 0.25]], "relaxed_in": "r²SCAN+U (U = 2.5 eV on Fe)", "starting_structure": "a measured one from the Crystallography Open Database"}, "ground_state": {"method": "r²SCAN+U", "program": "dft", "energy_above_hull_meV_per_atom": 0, "magnetic_order": "antiferromagnetic"}, "notes_on_the_results": {"notes": ["By the unsettled areas, the line of largest area, at 1227 cm⁻¹ and of symmetry Eg, has an efficiency of 30332 × 10⁻⁹ per cm and steradian, and 58% of the area of all the lines. Together, they have 52260 × 10⁻⁹ per cm and steradian.", "With a least direct gap of only 0.72 eV in PBEsol, the Raman strengths are rough, and in our test a gap of 1.2 eV gave ZnO the wrong strongest line. They grow fast as a gap narrows, so any error in the gap shows in them, and a laser of 2.33 eV that is near the real gap, or above it, gives other strengths, by resonance.", "A separate calculation of its harmonic spectrum, by frozen waves, found no imaginary mode at its own wavevectors."]}, "run_times": {"this_property": ["r²SCAN+U finite-difference Γ-point phonons with their ground state (10 atoms, 196 k-points, spin-polarised): 89 s on 16 vCPUs (AMD EPYC).", "PBEsol single point, 2 runs (10 atoms, spin-polarised): 4 s (100 k-points) and 11 s (448 k-points) on 4 vCPUs (AMD EPYC).", "PBEsol DFPT Raman tensors and χ⁽²⁾ with their ground state (10 atoms, 5×5×5 k-mesh, 8×8×8 non-uniform k-mesh for the field's response in a reduced basis, spin-polarised): 8.1 min on 16 vCPUs (AMD EPYC).", "PBEsol single point (10 atoms, 100 k-points, spin-polarised): 5 s on 4 vCPUs (Intel Xeon).", "PBEsol single point with band energies (10 atoms, 448 k-points, bands at 271 k-points, spin-polarised): 9 s on 16 vCPUs (AMD EPYC).", "PBEsol single point with band energies (10 atoms, 448 k-points, bands at 9 k-points, spin-polarised): 11 s on 4 vCPUs (AMD EPYC).", "Together these used 2.6 vCPU-hours."]}}